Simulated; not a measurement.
{"formula": "HgC2NH8Br3", "space_group": "P2_1/m", "property": "electric field gradients and quadrupole couplings", "method": {"name": "r²SCAN+rVV10", "program": "dft", "known_error": "These runs use's own PAW data, which differ from the ground state's."}, "notes": ["The gradients are for atoms at rest. Vzz is the tensor's principal value of largest size. A coupling is the size of eQVzz/h, for the isotope's tabulated quadrupole moment Q (Stone, IAEA, INDC(NDS)-0833, 2021). A site's number counts its element's sites in the structure's order.", "Spin–orbit coupling is left out, which can move the gradients at and beside Hg. In our tests it moved some heavy elements' by next to nothing, and Bi's in Bi₂Se₃ by over half.", "We haven't compared a gradient at Hg with measurement, so the known error doesn't cover it.", "Our tests had no ²H, and no ¹⁴N in a molecule. Where water or a CH₃, NH₃ or NH₄ group turns, a measured coupling is an average, and can be far smaller.", "The remaining notes are on the crystal's structure and ground state.", "In a crystal of molecules, the gap in r²SCAN+rVV10 was typically 35 to 45% narrower than by G₀W₀ in our tests."], "caution": "Some of these results are doubtful; see the notes after them.", "structure": {"cell": {"a": 6.727, "b": 6.365, "c": 10.047, "beta": 96.15}, "sites": [["N", "2e", 0.0887, 0.25, 0.2091], ["H", "2e", 0.2215, 0.25, 0.1672], ["H", "2e", 0.9657, 0.25, 0.5305], ["H", "4f", 0.0114, 0.1178, 0.1743], ["H", "4f", 0.1573, 0.6108, 0.6065], ["H", "4f", 0.2169, 0.1112, 0.3858], ["Hg", "2e", 0.4357, 0.25, 0.8633], ["C", "2e", 0.1267, 0.25, 0.3585], ["C", "2e", 0.9328, 0.25, 0.4217], ["Br", "2e", 0.0341, 0.25, 0.8686], ["Br", "2e", 0.5164, 0.25, 0.6276], ["Br", "2e", 0.5647, 0.25, 0.1145]], "relaxed_in": "r²SCAN+rVV10", "starting_structure": "a calculated one from the Materials Project"}, "values": {"sites": {"N": {"Vzz_1e21_V_per_m2": 1.13, "asymmetry": 0.19, "isotope": "14N", "quadrupole_coupling_size_MHz": 0.561, "highest_NQR_line_MHz": 0.447}, "H1": {"Vzz_1e21_V_per_m2": 2.86, "asymmetry": 0.01, "isotope": "2H", "quadrupole_coupling_size_MHz": 0.198, "highest_NQR_line_MHz": 0.149}, "H2": {"Vzz_1e21_V_per_m2": 2.66, "asymmetry": 0.02, "isotope": "2H", "quadrupole_coupling_size_MHz": 0.184, "highest_NQR_line_MHz": 0.139}, "H3": {"Vzz_1e21_V_per_m2": 2.78, "asymmetry": 0.02, "isotope": "2H", "quadrupole_coupling_size_MHz": 0.192, "highest_NQR_line_MHz": 0.145}, "H4": {"Vzz_1e21_V_per_m2": 2.63, "asymmetry": 0.03, "isotope": "2H", "quadrupole_coupling_size_MHz": 0.182, "highest_NQR_line_MHz": 0.138}, "H5": {"Vzz_1e21_V_per_m2": 2.53, "asymmetry": 0.08, "isotope": "2H", "quadrupole_coupling_size_MHz": 0.175, "highest_NQR_line_MHz": 0.134}, "Hg": {"Vzz_1e21_V_per_m2": 35.7, "asymmetry": 0.88, "Vzz_axis": "along b", "isotope": "201Hg", "quadrupole_coupling_size_MHz": 334, "highest_NQR_line_MHz": 187}, "C1": {"Vzz_1e21_V_per_m2": 4.32, "asymmetry": 0.17}, "C2": {"Vzz_1e21_V_per_m2": 0.88, "asymmetry": 0.1}, "Br1": {"Vzz_1e21_V_per_m2": 22.1, "asymmetry": 0.45, "isotope": "79Br", "quadrupole_coupling_size_MHz": 165, "highest_NQR_line_MHz": 85.2}, "Br2": {"Vzz_1e21_V_per_m2": 48.0, "asymmetry": 0.04, "isotope": "79Br", "quadrupole_coupling_size_MHz": 358, "highest_NQR_line_MHz": 179}, "Br3": {"Vzz_1e21_V_per_m2": 28.5, "asymmetry": 0.37, "isotope": "79Br", "quadrupole_coupling_size_MHz": 213, "highest_NQR_line_MHz": 109}}}, "ground_state": {"method": "r²SCAN+rVV10", "program": "dft", "energy_above_hull_meV_per_atom": 30, "magnetic_order": "none"}, "notes_on_the_results": {"notes": ["Where the asymmetry is near 1, Vzz's sign and axis say little."]}, "run_times": {"this_property": ["r²SCAN+rVV10 single point with electric field gradients (30 atoms, 90 k-points): 50 s on 4 vCPUs (Intel Xeon)."]}}